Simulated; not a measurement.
{"material": "amorphous SiO₂/largely crystalline HfO₂ with an oxide layer of 50% Mg and 50% Nb", "family": "dipole layers between amorphous silica and largely crystalline hafnia", "design": {"dopant": "Nb", "codopant": "Mg", "share": 50}, "added_cations_1e14_per_cm2": {"Mg": 3.63, "Nb": 3.63}, "method": "Learned potentials made this structure. NEP89 quenched the two films, and PET-MAD relaxed them, and then, with every mass set to 25 u, melted the middle of the stack at 5000 K, held it at 3200 K for 4.5 ps, cooled it to 1400 K in 9 ps and then to 100 K, and relaxed it. r²SCAN at 500 eV (PAW, Γ point, dipole correction) then relaxed it for up to 12 steps, towards 0.12 eV/Å. Atoms tagged 0 stayed where the potentials put them, and those tagged 2 moved as one body. The undoped stacks' and crystalline oxides' values were calculated beforehand in the DFT code, with the same PAW files. A threshold shift is the vacuum step of a blank, which is the same stack with a layer of HfO₂, less this stack's.", "check_against_measurements": "This method missed its check: for six elements, differences between mean shifts were 0.32 V off, where 0.25 was allowed and predicting no change gives 0.44. That supports a large change's direction, and not its size. The other quantities are unchecked. No measured shift was compared for Nb.", "limits": "There is no silicon channel, gate metal or fixed charge, and the layer was put at the interface by hand. The potentials have no explicit long-range electrostatics. PET-MAD's energies favour large dipoles more than r²SCAN's do, so it probably exaggerates differences between layers. The slab's free faces can set its gap. The melt's height is fixed by an assumed volume for each oxide, which the added thickness mostly repeats.", "note": "This is one small glass. Its step scatters from glass to glass by 0.6 to 1.2 V, depending on the layer, so only the mean of many is a prediction. A state's shares are as the DFT code divides it among the atoms, and another division would give other shares.", "zero_of_the_shifts": "The blank only adds HfO₂ to HfO₂, which should shift nothing, yet its vacuum step lies 0.26 ± 0.05 V from that of the stack with no layer, for an unknown cause. So the zero of these shifts is unsure by about that much, and those from the blank were mostly more negative than the measured ones. This layer's mean shift is negative from the blank and positive from the stack with no layer, so the calculation doesn't show which way it moves a threshold.", "threshold_shift_of_all_cells_V": {"mean": -0.062, "standard_error": 0.082, "cells": 128, "mean_from_the_stack_with_no_layer": 0.203}, "r2SCAN": {"vacuum_step_hafnia_less_silica_eV": -1.043, "slab_gap_eV": 3.398, "highest_filled_state_shares": {"O": 0.94, "Si": 0.0, "Hf": 0.05, "Mg": 0.0, "Nb": 0.0}, "lowest_empty_state_shares": {"O": 0.31, "Si": 0.0, "Hf": 0.04, "Mg": 0.0, "Nb": 0.64}, "threshold_shift_V": -0.322, "largest_force_left_eV_per_angstrom": 0.584, "dopants": {"Mg": {"effective_coordination_number": 4.2, "oxygen_bond_angstrom": 2.039, "share_of_its_oxygens_on_Si": 0.43, "share_of_its_oxygens_on_Hf": 0.29}, "Nb": {"effective_coordination_number": 4.52, "oxygen_bond_angstrom": 1.919, "share_of_its_oxygens_on_Si": 0.2, "share_of_its_oxygens_on_Hf": 0.4}}, "Si_O_Si_bridges": 44, "oxygens_on_one_Si": 8, "O_O_bonds": 0}, "structure_from_the_learned_potentials": {"cell_angstrom": [10.5, 10.5, 29.0], "elements": "O O O O O Si Si O Si Si Si Si O O O O O O Si O O O Si O Si Si O Si Si O O O O O O Si O O O O Si O O O O Si Si Si O O O Si Si Si O O O O O O O Si O O O Si O O Si Si O O Hf O O O Hf Hf O O O O Hf O O Hf O O Hf O Hf O O O Hf O O O O O Hf Hf O O O O O O O Hf O O O O O O O Hf Hf Hf Hf O O O O O Hf O O Hf Hf O O Hf Hf O O Hf Hf O Hf Hf O O O Mg O O O O Mg Nb O O Mg O Nb Nb O Mg O Nb O O O O", "tags": "0001110111010010110000111011001110100011000101001010110000100111100011111221121121211121112222111222211222222112111211222111222222121121121112211111111111111111111111", "positions_angstrom": [[0.65, 7.372, 8.844], [7.923, 1.244, 9.073], [8.606, 9.774, 6.06], [3.939, 4.154, 13.945], [3.379, 9.449, 10.117], [7.327, 7.452, 10.072], [7.054, 9.508, 6.502], [6.002, 8.414, 10.358], [8.002, 2.84, 9.422], [5.848, 5.912, 11.914], [3.577, 5.791, 7.435], [3.898, 9.245, 13.683], [9.646, 9.429, 8.367], [1.666, 3.479, 5.508], [8.807, 8.077, 10.309], [0.365, 2.667, 7.606], [10.282, 1.914, 12.472], [2.104, 6.464, 11.36], [6.63, 6.561, 7.238], [2.725, 1.775, 7.129], [2.504, 6.864, 6.836], [7.392, 6.573, 8.682], [1.158, 1.222, 12.946], [0.82, 0.198, 14.142], [6.303, 2.992, 11.806], [6.426, 0.661, 8.81], [5.564, 0.433, 10.153], [9.16, 3.013, 12.068], [10.016, 9.482, 6.799], [9.395, 3.806, 5.735], [9.213, 3.121, 10.424], [9.318, 4.429, 12.707], [4.656, 9.772, 12.347], [0.58, 0.2, 6.616], [4.851, 2.363, 12.31], [1.262, 1.297, 7.619], [8.175, 3.65, 8.048], [7.003, 2.709, 5.809], [6.558, 3.165, 10.196], [4.652, 5.945, 10.82], [0.353, 3.848, 6.459], [1.536, 0.612, 9.048], [5.041, 6.431, 7.526], [1.977, 0.548, 11.697], [3.737, 4.37, 6.689], [1.742, 6.993, 12.895], [5.783, 1.675, 6.118], [3.136, 2.977, 6.124], [7.654, 2.319, 12.4], [4.432, 2.27, 5.391], [2.267, 2.385, 13.333], [7.929, 3.869, 6.462], [3.114, 5.481, 10.53], [1.926, 10.205, 10.332], [6.676, 9.743, 8.075], [6.801, 7.912, 6.333], [5.627, 1.62, 7.752], [6.175, 0.134, 5.676], [5.567, 6.906, 13.139], [0.434, 5.36, 7.076], [0.163, 8.031, 6.383], [10.18, 8.476, 9.548], [0.679, 9.2, 10.574], [6.169, 4.453, 12.494], [2.832, 8.14, 13.289], [0.928, 6.899, 7.289], [2.892, 5.455, 8.866], [7.207, 5.324, 6.351], [4.893, 9.578, 10.749], [3.47, 3.256, 12.655], [3.007, 4.012, 11.283], [1.803, 5.738, 13.935], [10.446, 2.408, 18.187], [1.659, 0.085, 21.596], [10.403, 8.19, 23.606], [7.137, 3.938, 19.578], [6.682, 7.729, 18.387], [3.406, 1.502, 22.08], [1.466, 6.375, 17.777], [8.256, 5.822, 17.657], [6.907, 0.132, 23.551], [1.49, 1.08, 17.707], [10.404, 6.75, 22.083], [6.738, 5.68, 15.347], [6.647, 8.367, 16.345], [8.603, 5.206, 19.583], [5.154, 7.865, 21.793], [4.042, 0.572, 17.348], [1.595, 10.449, 19.505], [1.513, 3.707, 17.576], [5.155, 9.338, 23.181], [8.666, 5.336, 21.597], [3.405, 0.132, 23.552], [8.652, 7.862, 21.795], [3.23, 2.465, 17.986], [10.245, 3.958, 19.458], [5.232, 6.07, 18.319], [6.901, 8.191, 23.609], [5.155, 2.616, 21.789], [6.907, 5.381, 23.552], [5.155, 4.087, 23.18], [1.508, 5.138, 19.398], [0.285, 8.855, 16.258], [10.408, 5.381, 23.556], [3.405, 5.383, 23.554], [3.406, 8.192, 23.607], [8.666, 0.085, 21.597], [1.658, 5.335, 21.597], [10.407, 0.13, 23.554], [0.124, 7.99, 18.036], [0.062, 1.338, 19.942], [8.656, 2.613, 21.794], [2.091, 8.864, 18.332], [10.424, 9.318, 19.61], [3.111, 6.551, 19.896], [1.655, 7.863, 21.796], [9.602, 5.448, 15.226], [3.444, 7.246, 18.042], [3.404, 6.752, 22.082], [6.903, 6.752, 22.083], [1.656, 9.337, 23.182], [3.587, 6.42, 16.174], [3.818, 3.329, 16.308], [3.396, 10.211, 14.935], [5.16, 0.089, 21.596], [10.407, 2.94, 23.604], [8.656, 9.336, 23.182], [6.904, 2.942, 23.605], [1.658, 2.613, 21.792], [1.658, 4.086, 23.181], [8.512, 10.19, 19.479], [3.408, 2.941, 23.606], [4.819, 8.762, 18.014], [5.258, 4.492, 19.58], [6.904, 1.503, 22.081], [10.38, 6.515, 19.865], [8.6, 8.446, 18.247], [8.659, 4.087, 23.181], [5.389, 0.485, 19.288], [7.065, 1.227, 20.021], [2.706, 4.894, 15.489], [10.407, 1.5, 22.08], [5.156, 5.338, 21.595], [3.214, 3.938, 19.483], [3.365, 1.012, 19.876], [5.242, 2.942, 14.994], [9.147, 3.064, 16.768], [8.308, 7.799, 14.03], [7.101, 3.138, 15.556], [5.142, 2.559, 18.707], [9.975, 9.124, 14.417], [6.65, 7.408, 14.674], [8.993, 0.91, 17.894], [8.622, 0.357, 15.168], [9.519, 6.17, 13.367], [6.603, 0.282, 17.507], [5.175, 10.052, 16.231], [8.268, 4.718, 16.113], [0.276, 7.632, 13.081], [1.635, 10.306, 15.937], [5.146, 8.765, 14.632], [7.798, 1.391, 16.306], [6.667, 9.28, 19.679], [5.904, 0.973, 15.267], [7.113, 6.596, 20.02], [7.247, 6.347, 11.238]]}, "structure_after_r2SCAN": {"cell_angstrom": [10.5, 10.5, 29.0], "elements": "O O O O O Si Si O Si Si Si Si O O O O O O Si O O O Si O Si Si O Si Si O O O O O O Si O O O O Si O O O O Si Si Si O O O Si Si Si O O O O O O O Si O O O Si O O Si Si O O Hf O O O Hf Hf O O O O Hf O O Hf O O Hf O Hf O O O Hf O O O O O Hf Hf O O O O O O O Hf O O O O O O O Hf Hf Hf Hf O O O O O Hf O O Hf Hf O O Hf Hf O O Hf Hf O Hf Hf O O O Mg O O O O Mg Nb O O Mg O Nb Nb O Mg O Nb O O O O", "tags": "0001110111010010110000111011001110100011000101001010110000100111100011111221121121211121112222111222211222222112111211222111222222121121121112211111111111111111111111", "positions_angstrom": [[0.65, 7.372, 8.844], [7.923, 1.244, 9.073], [8.606, 9.774, 6.06], [4.033, 4.112, 13.795], [3.41, 9.381, 10.013], [7.361, 7.386, 10.093], [7.054, 9.508, 6.502], [6.024, 8.32, 10.339], [8.016, 2.838, 9.415], [5.932, 5.681, 11.863], [3.577, 5.791, 7.435], [4.086, 9.185, 13.594], [9.646, 9.429, 8.367], [1.666, 3.479, 5.508], [8.84, 8.022, 10.328], [0.365, 2.667, 7.606], [10.318, 1.761, 12.379], [2.347, 6.422, 11.367], [6.63, 6.561, 7.238], [2.725, 1.775, 7.129], [2.504, 6.864, 6.836], [7.392, 6.573, 8.682], [1.262, 1.174, 12.842], [1.073, 0.081, 13.987], [6.302, 2.795, 11.71], [6.426, 0.661, 8.81], [5.58, 0.389, 10.134], [9.135, 2.825, 12.082], [10.016, 9.482, 6.799], [9.395, 3.806, 5.735], [9.189, 3.172, 10.46], [9.207, 4.158, 12.955], [4.73, 9.734, 12.232], [0.58, 0.2, 6.616], [4.826, 2.26, 12.141], [1.262, 1.297, 7.619], [8.175, 3.65, 8.048], [7.003, 2.709, 5.809], [6.548, 3.134, 10.132], [4.814, 5.639, 10.699], [0.353, 3.848, 6.459], [1.536, 0.612, 9.048], [5.041, 6.431, 7.526], [2.118, 0.576, 11.587], [3.737, 4.37, 6.689], [1.918, 6.943, 12.88], [5.783, 1.675, 6.118], [3.136, 2.977, 6.124], [7.646, 2.054, 12.248], [4.432, 2.27, 5.391], [2.277, 2.374, 13.285], [7.929, 3.869, 6.462], [3.211, 5.36, 10.499], [1.983, 10.173, 10.28], [6.676, 9.743, 8.075], [6.801, 7.912, 6.333], [5.627, 1.62, 7.752], [6.175, 0.134, 5.676], [5.537, 6.647, 13.065], [0.434, 5.36, 7.076], [0.163, 8.031, 6.383], [10.194, 8.481, 9.552], [0.707, 9.213, 10.56], [6.32, 4.236, 12.512], [2.905, 8.183, 13.273], [0.928, 6.899, 7.289], [2.892, 5.455, 8.866], [7.207, 5.324, 6.351], [4.918, 9.505, 10.662], [3.503, 3.18, 12.593], [2.979, 3.9, 11.207], [2.08, 5.798, 14.003], [11.068, 2.375, 17.692], [2.312, 0.042, 21.197], [11.056, 8.147, 23.208], [7.74, 3.88, 19.388], [7.284, 7.758, 18.107], [4.059, 1.458, 21.681], [2.175, 6.258, 17.322], [8.826, 5.493, 17.242], [7.56, 0.089, 23.152], [2.1, 1.059, 17.302], [11.057, 6.707, 21.684], [7.122, 5.399, 15.026], [7.03, 8.255, 16.065], [9.214, 5.096, 19.185], [5.807, 7.822, 21.394], [4.684, 0.631, 17.049], [2.218, 10.447, 19.102], [2.158, 3.688, 17.071], [5.808, 9.295, 22.782], [9.319, 5.293, 21.198], [4.058, 0.089, 23.154], [9.305, 7.819, 21.396], [3.923, 2.478, 17.569], [10.894, 3.91, 18.979], [5.854, 6.087, 18.022], [7.554, 8.148, 23.21], [5.808, 2.573, 21.39], [7.56, 5.338, 23.153], [5.808, 4.044, 22.781], [2.155, 5.091, 19.025], [0.726, 8.693, 15.94], [11.061, 5.338, 23.158], [4.058, 5.34, 23.155], [4.059, 8.149, 23.208], [9.319, 0.042, 21.198], [2.31, 5.292, 21.198], [11.06, 0.087, 23.155], [0.72, 7.9, 17.729], [0.69, 1.314, 19.509], [9.309, 2.57, 21.395], [2.657, 8.844, 17.894], [11.053, 9.288, 19.231], [3.693, 6.533, 19.52], [2.308, 7.82, 21.397], [9.972, 5.76, 14.848], [4.106, 7.295, 17.715], [4.057, 6.709, 21.683], [7.556, 6.709, 21.684], [2.309, 9.294, 22.783], [4.294, 6.538, 15.834], [4.616, 3.7, 16.184], [3.754, 10.22, 14.814], [5.813, 0.046, 21.197], [11.06, 2.898, 23.205], [9.309, 9.293, 22.783], [7.557, 2.899, 23.207], [2.311, 2.57, 21.394], [2.311, 4.044, 22.782], [9.157, 10.184, 19.1], [4.061, 2.898, 23.207], [5.399, 8.845, 17.928], [5.882, 4.434, 19.208], [7.558, 1.46, 21.682], [11.024, 6.458, 19.439], [9.204, 8.381, 17.869], [9.312, 4.044, 22.782], [6.003, 0.414, 18.93], [7.722, 1.184, 19.616], [3.078, 5.03, 15.534], [11.06, 1.457, 21.681], [5.81, 5.294, 21.196], [3.813, 3.883, 19.123], [3.989, 0.975, 19.51], [5.875, 3.672, 14.654], [9.915, 2.947, 16.1], [8.283, 7.633, 13.619], [7.637, 2.96, 15.253], [5.795, 2.528, 18.376], [10.27, 8.98, 14.199], [6.782, 7.184, 14.495], [9.603, 0.901, 17.468], [9.03, 0.128, 14.766], [9.502, 6.12, 12.933], [7.209, 0.195, 17.124], [5.7, 10.071, 15.861], [8.897, 4.58, 15.601], [0.407, 7.498, 12.855], [1.989, 10.191, 15.701], [5.422, 8.677, 14.394], [8.358, 1.272, 15.903], [7.363, 9.267, 19.397], [6.408, 0.83, 14.823], [7.818, 6.559, 19.626], [7.331, 6.208, 11.215]]}, "run_times": ["melt and quench of 2 cells with the learned potential PET-MAD, 64 runs (166 atoms): 3,460 to 5,289 s each on 4 vCPUs (AMD EPYC).", "r²SCAN relaxation, 128 runs (166 atoms): 103 to 1,461 s each on 16 vCPUs (AMD EPYC, Intel Xeon).", "HSE06 single point, 4 runs (166 atoms): 423 to 511 s each on 16 vCPUs (AMD EPYC)."]}